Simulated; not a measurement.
{"formula": "CaCeH5", "space_group": "I4_1md", "property": "orbital make-up of the electronic states", "method": {"name": "r²SCAN, with Löwdin's projections of the states", "program": "our DFT code", "known_error": "In our tests on 61 crystals, our DFT code and VASP agreed within 0.05 eV on a centre and 1 point on a share nine times in ten, but another choice of orbitals often changes a share by 10 to 60% of itself, and typically moves a centre by 0.1 eV, or by 0.3 for an early metal's d and 0.7 for a metal's p."}, "notes": ["Our DFT code projects the states on free atoms' orbitals, made orthogonal by Löwdin's method, and our own script averages over energy, so counts and shares are approximate.", "A shell's centre is the mean energy of the middle 80% of its filled states, over all its element's atoms, and its marks are the means around their 10% and 90% points. Its count includes its share of the bonds, so a formally empty shell has one too.", "Energies are from the Fermi level, and states are counted down to −12 eV, or −17 for Ce 5d. A shell may have gaps between its marks, so its centre is a mean and needn't be a level. Weight in a distant band can pull a mark far out, and the centre too.", "Densities of states are of both spins, and are converged to about 5%, except beside narrow peaks and in dips. Those at the Fermi level are averaged over about 0.1 eV, so beside a steep edge they take in its tail.", "The rest of the states lies in shells that aren't named, such as most elements' outer s, or in no orbital, as between the atoms. Most metals' empty p shells aren't projected on, so their neighbours' counts and shares take in part of that weight.", "The empty d shell of Ca is projected on for the shares, and not for the counts.", "The d shells of Ca and Ce are wide enough to take in part of the neighbours' states, so their weight in the filled states and at the Fermi level can be too high.", "These states are calculated without spin–orbit coupling, which would split Ce 4f.", "The remaining notes are on the crystal's structure and ground state.", "r²SCAN leaves the 4f electron of trivalent Ce at the Fermi level, which can make an insulator a metal. A partly filled 4f shell has several states in r²SCAN, and a calculation can end in one that is up to 0.1 eV per atom above the lowest.", "r²SCAN can give a metal moments that are too large, or that the real one lacks, and can choose the wrong order."], "caution": "The crystal's structure or ground state is in some doubt; see the notes after the results.", "structure": {"cell": {"a": 5.461, "c": 10.731}, "sites": [["Ca", "4a", 0, 0, 0], ["Ce", "4a", 0, 0, 0.473], ["H", "4a", 0, 0, 0.2469], ["H", "16c", 0.2199, 0.2521, 0.8627]], "relaxed_in": "r²SCAN", "starting_structure": "a calculated one, made by putting other elements into a structure from the Materials Project or the Crystallography Open Database and relaxing it with the learned potential PET-OMat"}, "values": {"filled_shells": {"Ce 5d": {"electrons_per_atom": 2.0, "centre_eV": -3.8, "lower_mark_eV": -5.0, "upper_mark_eV": -2.3}, "Ce 4f": {"electrons_per_atom": 1.2, "centre_eV": -0.37, "lower_mark_eV": -2.7, "upper_mark_eV": 0.0}, "H 1s": {"electrons_per_atom": 1.3, "centre_eV": -3.79, "lower_mark_eV": -5.4, "upper_mark_eV": -2.4}}, "states_at_the_fermi_level_per_eV_per_atom": null, "mean_states_per_eV_per_atom_in_ranges_from_the_fermi_level": {"−1.5 to 0 eV": 0.095, "−0.3 to 0 eV": 0.47, "0 to 0.3 eV": 0.048, "0 to 1.5 eV": 0.44}, "shares_at_the_fermi_level_percent": {"Ce 4f": 94, "Ce 5d": 3, "Ca 3d": 1, "H 1s": 1, "the rest": 1}, "states_at_the_fermi_level_per_eV_per_atom_of_its_element": null}, "ground_state": {"method": "r²SCAN", "program": "our DFT code", "energy_above_hull_meV_per_atom": 17, "magnetic_order": "ferromagnetic", "kind_of_order_is_decided_in_this_method": false}, "notes_on_the_results": {"notes": ["No value is given for the states at the Fermi level, since the states vary too steeply with energy there for an average to describe them.", "Within 1.5 eV of the Fermi level the density of states, per eV and atom and averaged over about 0.1 eV, is highest (1.45) at +0.95 eV. It stays above half of that from +0.83 to +1.13 eV. Unaveraged, it is under 0.002, as in a gap or a very light band, from about −1.63 to −0.38 eV.", "The remaining notes are on the crystal's structure and ground state.", "The magnetic order is undecided, since the lowest states are too close to rank with confidence.", "A distortion to a lower symmetry shifts atoms by up to 0.06 Å, which is averaged out in the structure that is given.", "The ground state's bands, in r²SCAN, touch or overlap only slightly, and that functional can close a real gap."]}, "run_times": {"this_property": ["Our DFT code, r²SCAN single point with density of states, 2 runs (28 atoms, 180 k-points, 1,089-point k-mesh for the density of states, spin-polarised): 9.7 to 17 min each on 16 vCPUs (Intel Xeon).", "Of these, the runs added for the analysis of the shells (methods run: r²SCAN) used 2.6 vCPU-hours.", "Of these, the runs added for the analysis of the Fermi level (methods run: r²SCAN) used 4.6 vCPU-hours.", "A calculation may also rest on runs that weren't added for it."]}}